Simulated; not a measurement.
{"material": "amorphous Nb₀.₈Sr₀.₂O₁.₆N₀.₄ on GaN", "family": "amorphous insulators on GaN and silicon carbide", "design": {"channel": "GaN", "host": "Nb", "guest": "Sr", "share": 0.2, "nitrogen": 0.2}, "what": "one cell of amorphous Nb₀.₈Sr₀.₂O₁.₆N₀.₄", "formula": "Nb28Sr7N14O56", "method": "Quenched from the melt with the learned potential PET-MAD, which also gave the vibrations, and relaxed with its cell in r²SCAN (our DFT code). The gap with vibrations is from one snapshot, so its difference from the gap at rest is noisy. A gap is at Γ. It passes over one filled level for every 20 anions, and up to as many empty ones that are spread over fewer than ten atoms. The optical permittivity is from r²SCAN in VASP.", "check_against_measurements": {"summary": "Barriers for holes were compared with 18 photoemission values from three groups, mostly of simple oxides on GaN. A change of insulator within one group's values was 0.63 eV off, against 1.03 eV for predicting no change, but among the metal oxides alone it was hardly better than predicting no change. Barriers for electrons failed the same check (1.6 eV off, no better than no change), and oxynitrides, the interface's own dipole and the other properties are unchecked.", "properties": {"barrier for holes": {"bar": "missed, with an error in a change of 0.63 eV, where 0.5 was allowed and predicting no change gives 1.03", "least_change_taken_as_resolved": "0.65 eV"}}, "failed": {"barrier for electrons": "an error in a change of 1.63 eV, against a bar of 0.50 and 1.60 for predicting no change"}}, "known_limit": "Against 12 measured cases on GaN and SiC, ten of this method's conduction edges were within about 0.8 eV, as often high as low. MgO's was about 3 eV too low, and that of an oxide of Al and Ti 1.5 eV too high. So a change in the barrier for electrons between insulators was no better than predicting none.", "caveats": ["By our own rule, a cell is partly crystallised if its cations' strongest Bragg peak is over half a perfect crystal's. Glassy ones have 0.15 to 0.4 of it, and some lie between.", "The hybrid's gaps of these glasses can miss those of real films by about 2 eV either way. Silica's is 9.9 eV against a measured 8.9 (Afanas'ev and Stesmans, 2000), and MgO's barriers on GaN are 2.3 eV for holes and 0.1 for electrons, against a measured 1.2 and 2.8 (Supardan and colleagues, 2019)."], "quench_ps": 13.8, "partly_crystallised": false, "gap_ev": {"r2scan": 2.885, "hse06": 3.737, "dielectric_dependent_pbe0": 4.372, "dielectric_dependent_pbe0_with_vibrations": 4.151}, "cations": {"Nb": {"anions_around": 5.214, "median_bond_angstrom": 1.954}, "Sr": {"anions_around": 6.571, "median_bond_angstrom": 2.643}}, "largest_force_left_ev_angstrom": 0.049, "structure_from_learned_potential": {"lattice_angstrom": [[12.289, 0.0, 0.0], [0.0, 12.289, 0.0], [0.0, 0.0, 12.289]], "sites_fractional": [["O", 0.886, 0.1939, 0.5267], ["Nb", 0.7718, 0.0477, 0.2827], ["Nb", 0.1196, 0.8086, 0.0184], ["O", 0.6142, 0.4613, 0.0422], ["Nb", 0.0599, 0.911, 0.7507], ["Nb", 0.7623, 0.4882, 0.3395], ["N", 0.4071, 0.3719, 0.9587], ["O", 0.2288, 0.705, 0.0868], ["O", 0.9774, 0.7745, 0.0377], ["N", 0.88, 0.3946, 0.3688], ["O", 0.4239, 0.5089, 0.4425], ["O", 0.2198, 0.4494, 0.4201], ["O", 0.6728, 0.1297, 0.3487], ["Sr", 0.928, 0.6365, 0.8836], ["O", 0.3605, 0.8327, 0.2224], ["Sr", 0.8486, 0.9138, 0.9631], ["Nb", 0.6842, 0.4978, 0.7447], ["Nb", 0.4965, 0.1407, 0.7909], ["Nb", 0.9612, 0.5674, 0.6072], ["Nb", 0.3484, 0.365, 0.4141], ["O", 0.1209, 0.8107, 0.6495], ["O", 0.7402, 0.899, 0.3114], ["O", 0.7439, 0.6394, 0.0008], ["N", 0.483, 0.7053, 0.0615], ["N", 0.1703, 0.1105, 0.233], ["Nb", 0.8449, 0.1841, 0.0399], ["Nb", 0.6333, 0.7257, 0.0763], ["O", 0.36, 0.5181, 0.1316], ["O", 0.4918, 0.7998, 0.6389], ["Sr", 0.6596, 0.2087, 0.5329], ["N", 0.3935, 0.2565, 0.7519], ["O", 0.4966, 0.2745, 0.1143], ["O", 0.3793, 0.3417, 0.2738], ["O", 0.1278, 0.6818, 0.9065], ["O", 0.7726, 0.4684, 0.8637], ["Nb", 0.2671, 0.0032, 0.8883], ["O", 0.6417, 0.4305, 0.4039], ["Nb", 0.1953, 0.1194, 0.3916], ["Nb", 0.1776, 0.5977, 0.3698], ["O", 0.1927, 0.0025, 0.7541], ["O", 0.7974, 0.9878, 0.5477], ["O", 0.8687, 0.1071, 0.9201], ["N", 0.0574, 0.5832, 0.7184], ["Nb", 0.5596, 0.3271, 0.982], ["Nb", 0.0606, 0.7778, 0.5068], ["O", 0.9892, 0.4147, 0.5786], ["O", 0.7239, 0.796, 0.5322], ["O", 0.9868, 0.2224, 0.0991], ["O", 0.3241, 0.6455, 0.3081], ["Nb", 0.3543, 0.6793, 0.159], ["O", 0.7148, 0.835, 0.7344], ["O", 0.4521, 0.4805, 0.6656], ["O", 0.2634, 0.4727, 0.8131], ["O", 0.7758, 0.4864, 0.189], ["O", 0.371, 0.0414, 0.1284], ["Nb", 0.1432, 0.185, 0.1022], ["O", 0.1555, 0.904, 0.1346], ["Nb", 0.771, 0.4815, 0.0273], ["Nb", 0.6958, 0.7637, 0.3726], ["O", 0.0747, 0.2673, 0.3804], ["O", 0.7836, 0.6304, 0.3922], ["O", 0.5679, 0.4121, 0.829], ["Nb", 0.1958, 0.608, 0.7913], ["O", 0.9219, 0.4862, 0.024], ["N", 0.584, 0.1854, 0.9123], ["N", 0.4163, 0.0158, 0.8586], ["O", 0.8171, 0.561, 0.6773], ["O", 0.907, 0.075, 0.3455], ["O", 0.479, 0.319, 0.502], ["O", 0.9722, 0.8881, 0.4468], ["Nb", 0.9647, 0.3133, 0.4656], ["Sr", 0.55, 0.0504, 0.0595], ["Nb", 0.6202, 0.7337, 0.6407], ["O", 0.6141, 0.6392, 0.7702], ["O", 0.2024, 0.114, 0.9794], ["N", 0.7725, 0.0787, 0.1286], ["O", 0.9232, 0.8293, 0.7929], ["O", 0.612, 0.6029, 0.5588], ["N", 0.0426, 0.6248, 0.481], ["N", 0.2099, 0.3196, 0.11], ["O", 0.273, 0.8603, 0.9356], ["O", 0.0732, 0.924, 0.9132], ["O", 0.1835, 0.7688, 0.4196], ["Nb", 0.8375, 0.8644, 0.6475], ["Nb", 0.2796, 0.9666, 0.2147], ["Nb", 0.3597, 0.3698, 0.1113], ["Sr", 0.4391, 0.7871, 0.8476], ["N", 0.2881, 0.9982, 0.3727], ["O", 0.657, 0.8666, 0.0285], ["O", 0.5549, 0.7651, 0.3947], ["O", 0.6753, 0.7106, 0.2208], ["N", 0.1008, 0.579, 0.2543], ["O", 0.3003, 0.6949, 0.7414], ["Nb", 0.9373, 0.0398, 0.5014], ["Nb", 0.5329, 0.4646, 0.5348], ["N", 0.9621, 0.9848, 0.6615], ["O", 0.0914, 0.0732, 0.4974], ["Nb", 0.4058, 0.3969, 0.7952], ["O", 0.9154, 0.7401, 0.6003], ["Sr", 0.0112, 0.4201, 0.187], ["Sr", 0.3729, 0.8114, 0.4344], ["O", 0.6635, 0.3964, 0.6309], ["O", 0.2849, 0.2267, 0.4529], ["O", 0.7585, 0.3103, 0.0247], ["O", 0.5806, 0.1082, 0.6752]]}, "structure_after_r2scan": {"lattice_angstrom": [[11.846, 0.568, -0.167], [0.568, 12.208, 0.249], [-0.167, 0.249, 12.348]], "sites_fractional": [["O", 0.8945, 0.1874, 0.5558], ["Nb", 0.7877, 0.0163, 0.2553], ["Nb", 0.1057, 0.8179, 0.023], ["O", 0.6225, 0.4417, 0.0671], ["Nb", 0.0714, 0.875, 0.7599], ["Nb", 0.7408, 0.5005, 0.3416], ["N", 0.42, 0.3804, 0.9612], ["O", 0.2211, 0.7035, 0.0744], ["O", 0.9649, 0.7741, 0.0296], ["N", 0.8092, 0.3682, 0.4059], ["O", 0.3713, 0.5012, 0.4918], ["O", 0.2132, 0.4421, 0.3674], ["O", 0.6412, 0.0575, 0.2542], ["Sr", 0.9199, 0.6291, 0.8853], ["O", 0.3494, 0.8372, 0.2108], ["Sr", 0.8189, 0.9216, 0.9491], ["Nb", 0.6709, 0.5013, 0.751], ["Nb", 0.5093, 0.1348, 0.8044], ["Nb", 0.9453, 0.5719, 0.6059], ["Nb", 0.3547, 0.3603, 0.4079], ["O", 0.1405, 0.7591, 0.6641], ["O", 0.7934, 0.8597, 0.297], ["O", 0.7399, 0.6345, 0.0203], ["N", 0.4895, 0.6992, 0.0793], ["N", 0.1422, 0.1206, 0.2277], ["Nb", 0.874, 0.1722, 0.016], ["Nb", 0.6405, 0.721, 0.1072], ["O", 0.3568, 0.5214, 0.1318], ["O", 0.4755, 0.8309, 0.6333], ["Sr", 0.6804, 0.2086, 0.5557], ["N", 0.4086, 0.2637, 0.7531], ["O", 0.5098, 0.2553, 0.1147], ["O", 0.4159, 0.3529, 0.2772], ["O", 0.1197, 0.7198, 0.8762], ["O", 0.7698, 0.4855, 0.8725], ["Nb", 0.2662, 0.0061, 0.8804], ["O", 0.5942, 0.4939, 0.386], ["Nb", 0.1844, 0.1307, 0.3777], ["Nb", 0.181, 0.6051, 0.3695], ["O", 0.1969, 0.9648, 0.7484], ["O", 0.7904, 0.9989, 0.565], ["O", 0.8742, 0.1047, 0.8928], ["N", 0.0392, 0.5744, 0.7218], ["Nb", 0.5853, 0.3105, 0.9886], ["Nb", 0.0657, 0.7792, 0.5149], ["O", 0.9782, 0.4192, 0.5662], ["O", 0.7097, 0.8039, 0.535], ["O", 0.0161, 0.2237, 0.0546], ["O", 0.3376, 0.6467, 0.3107], ["Nb", 0.3521, 0.6759, 0.1609], ["O", 0.7002, 0.8369, 0.7371], ["O", 0.4827, 0.4947, 0.6875], ["O", 0.2612, 0.4818, 0.7952], ["O", 0.8045, 0.4744, 0.1998], ["O", 0.317, 0.0613, 0.1119], ["Nb", 0.1755, 0.1846, 0.0851], ["O", 0.1211, 0.9074, 0.1445], ["Nb", 0.7802, 0.4705, 0.0421], ["Nb", 0.7125, 0.7641, 0.3797], ["O", 0.0507, 0.284, 0.3698], ["O", 0.7946, 0.6129, 0.4258], ["O", 0.5887, 0.3937, 0.8413], ["Nb", 0.1974, 0.6291, 0.7743], ["O", 0.9349, 0.4724, 0.03], ["N", 0.6008, 0.1634, 0.9312], ["N", 0.4217, 0.0134, 0.8573], ["O", 0.7949, 0.5771, 0.6771], ["O", 0.8546, 0.0917, 0.3661], ["O", 0.502, 0.3289, 0.4952], ["O", 0.9772, 0.8982, 0.4271], ["Nb", 0.9443, 0.3082, 0.4747], ["Sr", 0.5246, 0.0494, 0.0891], ["Nb", 0.6028, 0.745, 0.6417], ["O", 0.5966, 0.6485, 0.7722], ["O", 0.1987, 0.1374, 0.938], ["N", 0.8344, 0.0564, 0.1128], ["O", 0.912, 0.8312, 0.7925], ["O", 0.5648, 0.6368, 0.5421], ["N", 0.0518, 0.6307, 0.4863], ["N", 0.2312, 0.3183, 0.1139], ["O", 0.2773, 0.8759, 0.961], ["O", 0.0622, 0.9316, 0.9091], ["O", 0.1928, 0.7704, 0.4318], ["Nb", 0.8255, 0.865, 0.6504], ["Nb", 0.2505, 0.9667, 0.2139], ["Nb", 0.3784, 0.3708, 0.1127], ["Sr", 0.4547, 0.7869, 0.8749], ["N", 0.2756, 0.9955, 0.3649], ["O", 0.6511, 0.8648, 0.0579], ["O", 0.5707, 0.8188, 0.3573], ["O", 0.6855, 0.668, 0.251], ["N", 0.0959, 0.617, 0.2542], ["O", 0.3298, 0.6881, 0.7738], ["Nb", 0.9402, 0.0316, 0.502], ["Nb", 0.5247, 0.4799, 0.5352], ["N", 0.991, 0.9385, 0.6357], ["O", 0.0846, 0.0876, 0.4861], ["Nb", 0.4131, 0.4021, 0.8016], ["O", 0.9099, 0.7452, 0.5913], ["Sr", 0.0486, 0.4302, 0.204], ["Sr", 0.3881, 0.807, 0.432], ["O", 0.669, 0.4114, 0.6243], ["O", 0.2928, 0.2247, 0.4312], ["O", 0.7696, 0.3024, 0.0125], ["O", 0.6028, 0.1024, 0.6961]]}, "run_times": ["r²SCAN and HSE06 on the channel's crystal in our DFT code (4 atoms): 11 s on 16 vCPUs (Intel Xeon).", "melt, quench and vibrations of the glass with PET-MAD, 6 runs (105 atoms): 2,121 to 2,283 s each on 4 vCPUs (AMD EPYC).", "r²SCAN relaxation of the glass in our DFT code, 6 runs (105 atoms): 254 to 890 s each on 16 vCPUs (AMD EPYC).", "levels of the glass in our DFT code, once with HSE06 and twice with dielectric-dependent PBE0, 6 runs (105 atoms): 265 to 1,353 s each on 16 vCPUs (AMD EPYC, Intel Xeon).", "melt and quench of the insulator on the channel with PET-MAD, 10 runs (281 atoms): 829 to 3,522 s each on 16 vCPUs (AMD EPYC, Intel Xeon).", "r²SCAN relaxation of the stack in our DFT code, 10 runs (371 atoms): 486 to 1,485 s each on 16 vCPUs (AMD EPYC, Intel Xeon)."]}